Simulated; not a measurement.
{"formula": "Co2FeGa", "space_group": "Fm-3m", "property": "relaxed structure and ground state", "method": {"name": "r²SCAN+D3", "program": "dft", "in_general": "The crystal is relaxed with density functional theory in a plane-wave PAW code, using r²SCAN+D3, with spin. That is r²SCAN, a meta-GGA functional, with the D3(BJ) correction for dispersion forces. DFT starts from a learned potential's guess (PET-MAD or PET-OMat) where that lies near the starting structure, and from the starting structure too where the guess goes far. A few collinear magnetic orders are tried wherever a moment survives, and the relaxation keeps the starting symmetry unless such an order lowers it. All this is at 0 K, for perfectly ordered crystals, without zero-point energy, spin–orbit coupling or a Hubbard U. D3 adds an attraction between pairs of atoms, whose strength goes by their elements and their numbers of neighbours. It is used with Becke–Johnson damping and without its three-body term. D4 has one, but its pair terms differ too, since they depend on charges and have other fitted numbers. In the binding between layers, chains or molecules, that difference outweighed the triples in about half of 38 crystals that we compared. For some elements the pairs' strength can change abruptly with the number of neighbours, which put steps of up to 75 meV per atom in the energies of their measured crystals as we scaled the cells. Such steps turned up with Cr, Mn, Fe, Co, Ni, Ge, Mo, Tc, Ru, Pd, In, Sn, W, Re, Tl and Pb, though seldom with some of them.", "caveats": ["In our tests, without D3, r²SCAN made most magnetic metals' net moments too large, a few by over half. A weak moment can be several times too large, and even a large one may not be real.", "r²SCAN puts the magnetic metals Cr, Fe and Co too low in energy beside many of their compounds, so one that has been made can seem unstable, most of all where that element is among its competing phases. In our tests, the formation energies of CoSb, Co₂P, Zr₂Co, HfCo₂, FeGe, FeSi and Cr₃Si lay about 0.1 to 0.2 eV per atom above measured ones, but those of Pt's alloys with Cr or Fe (CrPt₃, FePt, FePt₃ and Fe₃Pt) lay about as far below."]}, "notes": ["r²SCAN puts the magnetic metals Cr, Fe and Co too low in energy beside many of their compounds, so one that has been made can seem unstable, most of all where that element is among its competing phases. In our tests, the formation energies of CoSb, Co₂P, Zr₂Co, HfCo₂, FeGe, FeSi and Cr₃Si lay about 0.1 to 0.2 eV per atom above measured ones, but those of Pt's alloys with Cr or Fe (CrPt₃, FePt, FePt₃ and Fe₃Pt) lay about as far below.", "In our tests, without D3, r²SCAN made most magnetic metals' net moments too large, a few by over half. A weak moment can be several times too large, and even a large one may not be real.", "The dispersion term of r²SCAN+D3 can change abruptly with an atom's number of neighbours. As we scaled measured crystals' cells, this put steps of up to 43 meV per atom in the energies of some with Fe, and of up to 15 meV per atom in the energies of some with Co. We didn't check this crystal or its elements' references for such a step. One could make its cell and energy wrong."], "structure": {"cell": {"a": 5.646}, "sites": [["Co", "8c", 0.25, 0.25, 0.25], ["Fe", "4a", 0, 0, 0], ["Ga", "4b", 0.5, 0.5, 0.5]], "relaxed_in": "r²SCAN+D3", "starting_structure": "a measured one from the Crystallography Open Database", "before_relaxation": {"space_group": "Fm-3m", "cell": {"a": 5.737}, "sites": [["Co", "8c", 0.25, 0.25, 0.25], ["Fe", "4a", 0, 0, 0], ["Ga", "4b", 0.5, 0.5, 0.5]]}}, "values": {"volume_Å3_per_atom": 11.25, "density_g_per_cm3": 8.98, "formation_energy_eV_per_atom": -0.272, "band_gap_eV": 0.0, "magnetic_order": "ferromagnetic", "net_spin_moment_μB_per_formula_unit": 5.14, "largest_atomic_spin_moment_μB": 2.93}, "measured": ["Measured at an unlisted temperature: a = 5.737 Å (Buschow et al., Journal of Magnetism and Magnetic Materials 38, 1, 1983; COD 1524168). The relaxed volume is 4.7% smaller."], "notes_on_the_results": {"notes": ["Relaxed Co₂FeGa: space group Fm-3m, 4 atoms in the primitive cell, 11.25 Å³ per atom, 8.98 g/cm³", "Neighbours: Co has 4 Fe at 2.44 Å, 4 Ga at 2.44 Å and 6 Co at 2.82 Å. Fe has 8 Co at 2.44 Å and 6 Ga at 2.82 Å. Ga has 8 Co at 2.44 Å and 6 Fe at 2.82 Å. The shortest Fe–Fe distance is 3.99 Å and Ga–Ga 3.99 Å.", "Formation energy: −0.272 eV per atom, from ferromagnetic fcc Co (space group Fm-3m; r²SCAN+D3 puts this form 24 meV per atom lower than hcp Co), ferromagnetic bcc Fe (space group Im-3m) and α-Ga (space group Cmce).", "Magnetism: ferromagnetic, with a net moment of 5.14 μB per formula unit (μ₀M = 1.330 T). The moments within atomic spheres, whose radii are about 0.4 of each atom's shortest bond and so grow with it, are Co 1.31, Fe 2.93, Ga −0.06 μB.", "This is the lowest state found from nine collinear starts. On the structure relaxed from parallel spins, rougher runs with fewer k-points give the states these energies in meV per Co or Fe atom, by the share of pairs that are opposed: parallel, 0; 1/4 of Co–Fe at 2.44 Å and 1/3 of Co–Co at 2.82 Å, +145; 1/4 of Co–Fe at 2.44 Å and half of Co–Co at 2.82 Å, +162. With each relaxed and with the full k-points, the best other state of short period lies 156 meV per Co or Fe atom higher. An order that turns over less often, as with two layers up and two down, or unevenly, as with one spin in four, lies closer to parallel spins, at +133 meV per Co or Fe atom with the full k-points, but isn't counted as the best other state. The list leaves out further states, from +245 up.", "Band gap (r²SCAN+D3): none, so it is a metal. The density of states at the Fermi level, averaged over about 0.1 eV, is 0.32 per eV per atom. Its spin polarisation is 14%, in favour of the majority spin. It isn't a half-metal: the minority spin has a gap of 0.63 eV, but the Fermi level lies 0.23 eV below it."]}, "run_times": {"this_calculation": ["r²SCAN+D3 single point, 9 runs: from 5 s (4 atoms, 6×6×6 k-mesh, spin-polarised) to 24 s (8 atoms, 864 k-points, spin-polarised) on 4 vCPUs (Intel Xeon), summing to 1.9 min.", "r²SCAN+D3 single point, 2 runs (16 atoms, spin-polarised): 10 s (256 k-points, light settings) and 22 s (490 k-points) on 16 vCPUs (Intel Xeon).", "r²SCAN+D3 relaxation (4 atoms, 9×9×9 k-mesh, spin-polarised, 5 steps): 13 s on 4 vCPUs (Intel Xeon).", "r²SCAN+D3 relaxation, 5 runs (spin-polarised): from 7 s (4 atoms, 17×17×17 k-mesh, 4 steps) to 19 s (16 atoms, 210 k-points, 7 steps) on 16 vCPUs, summing to 62 s.", "r²SCAN+D3 single point, 3 runs (spin-polarised, light settings): from 11 s (4 atoms, 9×9×9 k-mesh) to 3.3 min (8 atoms, 512 k-points) on 4 vCPUs (Intel Xeon), summing to 4.1 min.", "r²SCAN+D3 single point with band energies, 3 runs (4 atoms, 17×17×17 k-mesh, spin-polarised): from 17 s (bands at 6 k-points) to 27 s (bands at 177 k-points) on 4 vCPUs (Intel Xeon), summing to 66 s.", "s-dftd3, D3 dispersion energies at several volumes (4 atoms): 1 s on 4 vCPUs (AMD EPYC).", "Together these used 55 vCPU-minutes."]}}